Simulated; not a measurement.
{"formula": "Li4Cu3MnO8", "space_group": "R-3m", "property": "Bader charges", "method": {"name": "r²SCAN+U (U = 3 eV on Cu and 1.7 eV on Mn), with Bader's analysis of the density", "program": "our DFT code", "known_error": "In our tests on over 100 crystals, our DFT code's and VASP's mean charges of an element differed by 0.01 e in the median, and by about 0.3 e at most, in perchlorates, where our DFT code's match a calculation with all the electrons."}, "notes": ["A Bader charge is not an oxidation state: in a salt it's usually smaller, and in an alloy it also counts how the atoms share the space.", "Our own script averages the atoms' charges, and gives any maximum of the density on a bond between two like atoms of a non-metal or metalloid to those atoms.", "Electrons between the atoms, as in an electride, count as an atom's unless the density has a maximum there.", "The remaining notes are on the crystal's structure and ground state.", "r²SCAN+U can choose the wrong magnetic order, or give one to a crystal that really has none."], "caution": "The crystal's structure or ground state is in some doubt; see the notes after the results.", "structure": {"cell": {"a": 5.801, "c": 14.208}, "sites": [["Li", "3a", 0, 0, 0], ["Li", "9e", 0.5, 0, 0], ["Cu", "9d", 0.5, 0, 0.5], ["Mn", "3b", 0, 0, 0.5], ["O", "6c", 0, 0, 0.2389], ["O", "18h", 0.156, 0.844, 0.577]], "relaxed_in": "r²SCAN+U (U = 3 eV on Cu and 1.7 eV on Mn)", "starting_structure": "a calculated one from the Alexandria database"}, "values": {"mean_charges_e": {"Li": 0.9, "Cu": 1.31, "Mn": 2.0, "O": -1.19}, "mean_basin_volumes_Å3": {"Li": 2.9, "Cu": 7.9, "Mn": 6.5, "O": 12.0}}, "ground_state": {"method": "r²SCAN+U", "program": "our DFT code", "energy_above_hull_meV_per_atom": 52, "magnetic_order": "antiferromagnetic", "kind_of_order_is_decided_in_this_method": false}, "notes_on_the_results": {"notes": ["The remaining notes are on the crystal's structure and ground state.", "The magnetic order is undecided, since the lowest states are too close to rank with confidence.", "The Mn ions lie on a symmetry axis and, by a rough count from the net moment, may have their d level partly filled. Uniform strains that split it led to no clearly lower state, but no run started from a Jahn–Teller distortion that alternates from ion to ion. So r²SCAN+U could have missed a gap that needs such a distortion, or an order of the orbitals or charges.", "The ground state's Fermi level lies about 0.3 eV above a gap of about 0.7 eV, with 2 electrons between them for every 32 atoms, and about 0.4 eV below a gap of about 0.3 eV, with 4 holes between them for every 32 atoms.", "The crystal comes out as a metal with its U, which suits insulators: a U favours moments, and an order of charges or orbitals that would open a gap can be missed."]}, "run_times": {"this_property": ["Our DFT code, r²SCAN+U single point with Bader charges (32 atoms, 864 k-points, spin-polarised): 3.3 min on 16 vCPUs (Intel Xeon)."]}}